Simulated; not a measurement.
{"formula": "KAgFe2Br8", "space_group": "P-3", "property": "effective masses", "method": {"name": "r²SCAN+U+rVV10 without spin–orbit coupling or phonons, as the bare bands' conductivity masses, averaged over each edge's carriers at 300 K", "program": "The DFT code and BoltzTraP2 26.3.1"}, "notes": ["A carrier's mass is the harmonic mean over directions.", "The distance to the next band is the least at one k-point, among the states within 0.1 eV of the edge.", "The masses are averaged over magnetic domains.", "The moments are held in their order, which a real crystal may have lost at 300 K. Another order, even of nearly the same energy, can halve or double a heavy mass.", "These masses can depend strongly on the U, and with the same U two codes differed by a quarter in one of our tests. Real carriers in such a crystal may hop as small polarons, which are left out.", "The remaining notes are on the crystal's structure and ground state.", "In our tests on five chlorides and bromides, the gap in r²SCAN with a U was up to 1.5 eV too narrow.", "r²SCAN+U+rVV10 can choose the wrong magnetic order, or give one to a crystal that really has none."], "caution": "Some of these results are doubtful; see the notes after them.", "structure": {"cell": {"a": 6.671, "c": 9.528}, "sites": [["K", "1a", 0, 0, 0], ["Ag", "1b", 0, 0, 0.5], ["Fe", "2d", "1/3", "2/3", 0.2492], ["Br", "2d", "1/3", "2/3", 0.0029], ["Br", "6g", -0.0069, 0.3308, 0.3212]], "relaxed_in": "r²SCAN+U+rVV10 (U = 2.5 eV on Fe)", "starting_structure": "a calculated one from the Alexandria database"}, "values": {"electron_mass_mₑ": 17, "electron_masses_by_direction_mₑ": {"in the ab plane": 15, "along c": 25}, "electron_density_of_states_mass_mₑ": 13, "effective_density_of_conduction_states_at_300_K_per_cm3": 1.2e+21, "distance_to_the_next_conduction_band_of_its_spin_eV": 0.0, "hole_mass_mₑ": 4.9, "hole_masses_by_direction_mₑ": {"in the ab plane": 6.2, "along c": 3.5}, "hole_density_of_states_mass_mₑ": 5.7, "effective_density_of_valence_states_at_300_K_per_cm3": 3.4e+20, "distance_to_the_next_valence_band_of_its_spin_eV": 0.0}, "ground_state": {"method": "r²SCAN+U+rVV10", "program": "dft", "energy_above_hull_meV_per_atom": 21, "magnetic_order": "antiferromagnetic"}, "notes_on_the_results": {"notes": ["The magnetic cell is twice as large as the crystal's primitive cell. That folds the bands, so the next band can be the same one, brought from another wavevector."], "on_the_method": {"known_error": "We have no test on magnets or on bands as narrow as its electrons' and holes', whose masses depend strongly on the functional and the U, and whose real carriers often hop as small polarons."}}, "run_times": {"this_property": ["r²SCAN+U+rVV10 single point with band energies, 6 runs (24 atoms, 72 k-points, spin-polarised): from 23 s (bands at 2 k-points) to 6.0 min (bands at 164 k-points) on 16 vCPUs, summing to 16 min.", "BoltzTraP2, band interpolation and Boltzmann transport (24 atoms, 28 bands, 453 irreducible k-points): 9 s on 4 vCPUs (Intel Xeon).", "Together these used 4.4 vCPU-hours."]}}